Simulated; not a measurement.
{"formula": "Ba2CaO3", "space_group": "P-3m1", "property": "band gap", "method": {"name": "HSE06, without phonons or spin–orbit coupling, but for the values that name the coupling", "program": "dft", "known_error": "In our tests on 150 semiconductors to which it gave 1 to 4 eV, HSE06 missed the measured gap by 0.3 eV on average, and was up to about 1 eV too narrow in ionic ones."}, "structure": {"cell": {"a": 3.728, "c": 9.281}, "sites": [["Ba", "2d", "1/3", "2/3", 0.3205], ["Ca", "1a", 0, 0, 0], ["O", "1b", 0, 0, 0.5], ["O", "2d", "1/3", "2/3", 0.8585]], "relaxed_in": "r²SCAN", "starting_structure": "a calculated one from the Open Quantum Materials Database"}, "values": {"band_gap_eV": 3.66, "gap_type": "indirect", "valence_top_at": "L", "conduction_bottom_at": "M", "least_direct_gap_eV": 3.8, "least_direct_gap_at": "M", "band_gap_with_spin_orbit_eV": 3.64}, "ground_state": {"method": "r²SCAN", "program": "dft", "energy_above_hull_meV_per_atom": 89, "band_gap_eV": 2.71, "magnetic_order": "none"}, "notes_on_the_results": {"notes": ["The gap with spin–orbit coupling is HSE06's, less the 0.02 eV that the coupling takes from the gap in r²SCAN on this structure."]}, "run_times": {"this_property": ["HSE06 single point with band energies (6 atoms, 72 k-points, bands at 1 k-point): 6 s on 16 vCPUs (AMD EPYC).", "r²SCAN+SOC single point with band energies (6 atoms, 72 k-points, with a search for the band edges over many further k-points): 6 s on 16 vCPUs (AMD EPYC).", "Together these used 3.2 vCPU-minutes.", "Of these, the runs added for a study of the band edges with spin–orbit coupling (methods run: r²SCAN+SOC) used 96 vCPU-seconds.", "A calculation may also rest on runs that weren't added for it."]}}